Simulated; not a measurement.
{"material": "amorphous BeO on GaAs", "family": "amorphous insulators on silicon, germanium and other cubic channels", "design": {"channel": "GaAs", "host": "Be", "guest": null, "share": 0.5, "nitrogen": 0}, "what": "one periodic stack of amorphous BeO and GaAs(001), with two interfaces", "formula": "Be96Ga48As40O108", "method": "A stack is periodic, with two abrupt interfaces on GaAs(001), and has no native oxide, interlayer, hydrogen or fixed charge. Both of the channel's faces end in Ga. The insulator has just enough extra anions to take the electrons of the faces' cut bonds. The insulator was melted and quenched between the faces by the learned potential PET-MAD, with every mass set to 25 u, under restraints that keep the channel whole, its back bonds free of anions, the anions apart and the film unpolarised. Then r²SCAN relaxed it for up to about eight steps at one k-point, with the channel's inner planes held, and lined up the two sides by the potentials at their atoms. The insulator's edges are medians over 6 cells of the glass alone, which PET-MAD quenched and r²SCAN relaxed. They are from PBE0 with 1/ε∞ of exact exchange, in one snapshot of PET-MAD's zero-point and 300 K vibrations. The channel's edges are HSE06's at r²SCAN's lattice, with the valence edge raised as spin–orbit coupling raises r²SCAN's. The code is our DFT code, but for the channel's lattice and spin–orbit shift and the glass's ε∞, which are VASP's.", "check_against_measurements": {"summary": "This method failed its check, against internal photoemission from one group on 12 channels and photoemission from seven groups on silicon. Between channels, a change in the insulator's conduction edge over the channel's valence edge was 0.68 eV off (root mean square), where 0.5 was allowed and predicting no change gives 0.70. A change of insulator was 0.69 eV off for electrons, against 0.64, and 0.87 for holes, against 0.92. Without silica, both were about twice as far off as predicting no change. Against internal photoemission, the conduction edges of insulators other than silica lay 0.5 eV too low on silicon, on average, and 0.5 eV too high on germanium. Barriers for holes were 0.7 eV too high on average, and Al₂O₃'s and HfO₂'s on silicon 0.9 to 2.3 eV too high. Nine of the alloy channels weren't compared, SiGe among them. The channel's gap, which the barrier for electrons subtracts, is unchecked, as are the density, the permittivity and the bonds.", "properties": {}}, "caveats": ["The potential feels no long-range field, and it sets where the ions near the interface end up, and so the interface's dipole. Melting eight pairs again in r²SCAN moved their mean barriers by up to 0.7 eV, and the standard errors leave that out.", "A stack has a gap if r²SCAN gives it over 0.3 eV at its one k-point. The others are averaged in, and the mean is unsound if they are the majority.", "By our own rule, a cell is partly crystallised if its cations' strongest Bragg peak is over half a perfect crystal's. Glassy ones have 0.15 to 0.4 of it, and some lie between.", "The hybrid's gaps of these glasses can miss those of real films by about 2 eV either way. Silica's is 9.9 eV against a measured 8.9 (Afanas'ev and Stesmans, 2000)."], "this_stack": {"electron_barrier_ev": 3.956, "hole_barrier_ev": 3.147, "r2scan_gap_at_one_k_point_ev": 1.813}, "mean_of_all_stacks": {"electron_barrier_ev": 3.435, "hole_barrier_ev": 3.668, "percent_with_a_gap": 100.0}, "partly_crystallised": false, "strongest_bragg_peak_of_the_cations": 0.172, "mean_atom_of_the_channel_faces": {"bonds_to_insulator_anions": 2.0, "bonds_to_insulator_cations": 0.188, "bonds_along_the_face": 0.0, "share_with_under_four_bonds": 0.062}, "largest_force_left_ev_angstrom": 0.19, "quench_ps": 14.7, "structure_from_learned_potential": {"lattice_angstrom": [[11.336, 0.0, 0.0], [0.0, 11.336, 0.0], [0.0, 0.0, 30.576]], "sites_fractional": [["Ga", 0.0317, 0.0136, 0.4567], ["Ga", 0.2817, 0.282, 0.4514], ["Ga", 0.0373, 0.5284, 0.466], ["Ga", 0.2536, 0.7325, 0.465], ["Ga", 0.5218, 0.0204, 0.4639], ["Ga", 0.7361, 0.2275, 0.4663], ["Ga", 0.5231, 0.4799, 0.4707], ["Ga", 0.7126, 0.7332, 0.4682], ["As", 0.1263, 0.3862, 0.4152], ["As", 0.381, 0.1229, 0.4151], ["As", 0.1388, 0.8699, 0.4165], ["As", 0.3881, 0.6158, 0.4207], ["As", 0.6389, 0.3714, 0.4174], ["As", 0.8789, 0.1237, 0.4191], ["As", 0.6196, 0.8727, 0.4181], ["As", 0.8744, 0.6294, 0.4234], ["Ga", 0.0003, 0.2529, 0.3709], ["Ga", 0.2528, 0.0022, 0.3694], ["Ga", 0.9971, 0.7499, 0.3727], ["Ga", 0.2577, 0.508, 0.3705], ["Ga", 0.5057, 0.2531, 0.3708], ["Ga", 0.7504, 0.9968, 0.3717], ["Ga", 0.4959, 0.7477, 0.3718], ["Ga", 0.7568, 0.5052, 0.3727], ["As", 0.125, 0.125, 0.3244], ["As", 0.375, 0.375, 0.3244], ["As", 0.125, 0.625, 0.3244], ["As", 0.375, 0.875, 0.3244], ["As", 0.625, 0.125, 0.3244], ["As", 0.875, 0.375, 0.3244], ["As", 0.625, 0.625, 0.3244], ["As", 0.875, 0.875, 0.3244], ["Ga", 0.0, 0.0, 0.2781], ["Ga", 0.25, 0.25, 0.2781], ["Ga", 0.0, 0.5, 0.2781], ["Ga", 0.25, 0.75, 0.2781], ["Ga", 0.5, 0.0, 0.2781], ["Ga", 0.75, 0.25, 0.2781], ["Ga", 0.5, 0.5, 0.2781], ["Ga", 0.75, 0.75, 0.2781], ["As", 0.125, 0.375, 0.2317], ["As", 0.375, 0.125, 0.2317], ["As", 0.125, 0.875, 0.2317], ["As", 0.375, 0.625, 0.2317], ["As", 0.625, 0.375, 0.2317], ["As", 0.875, 0.125, 0.2317], ["As", 0.625, 0.875, 0.2317], ["As", 0.875, 0.625, 0.2317], ["Ga", 0.0, 0.25, 0.1854], ["Ga", 0.25, 0.0, 0.1854], ["Ga", 0.0, 0.75, 0.1854], ["Ga", 0.25, 0.5, 0.1854], ["Ga", 0.5, 0.25, 0.1854], ["Ga", 0.75, 0.0, 0.1854], ["Ga", 0.5, 0.75, 0.1854], ["Ga", 0.75, 0.5, 0.1854], ["As", 0.125, 0.125, 0.139], ["As", 0.375, 0.375, 0.139], ["As", 0.125, 0.625, 0.139], ["As", 0.375, 0.875, 0.139], ["As", 0.625, 0.125, 0.139], ["As", 0.875, 0.375, 0.139], ["As", 0.625, 0.625, 0.139], ["As", 0.875, 0.875, 0.139], ["Ga", 0.0036, 0.999, 0.0953], ["Ga", 0.2447, 0.26, 0.0925], ["Ga", 0.0025, 0.5008, 0.0891], ["Ga", 0.2505, 0.7499, 0.0931], ["Ga", 0.4946, 0.0084, 0.0938], ["Ga", 0.7474, 0.2552, 0.0919], ["Ga", 0.5057, 0.4949, 0.0911], ["Ga", 0.755, 0.7476, 0.0928], ["As", 0.1382, 0.388, 0.0378], ["As", 0.3709, 0.1396, 0.048], ["As", 0.13, 0.8809, 0.0477], ["As", 0.381, 0.6297, 0.0474], ["As", 0.6311, 0.3772, 0.04], ["As", 0.8923, 0.1368, 0.0515], ["As", 0.6325, 0.8892, 0.0518], ["As", 0.8807, 0.6285, 0.0417], ["Ga", 0.0311, 0.2329, 0.9986], ["Ga", 0.2403, 0.022, 0.0031], ["Ga", 0.9882, 0.7838, 0.0008], ["Ga", 0.2864, 0.5096, 0.9907], ["Ga", 0.4748, 0.2708, 0.9969], ["Ga", 0.7791, 0.9973, 0.0108], ["Ga", 0.5325, 0.743, 0.0103], ["Ga", 0.7431, 0.5258, 0.9918], ["Be", 0.0578, 0.402, 0.56], ["O", 0.6248, 0.0549, 0.6522], ["O", 0.7163, 0.7465, 0.8124], ["O", 0.6334, 0.1369, 0.8806], ["Be", 0.2729, 0.4638, 0.8392], ["Be", 0.2916, 0.7353, 0.7344], ["O", 0.1833, 0.3969, 0.8642], ["O", 0.3014, 0.2007, 0.8383], ["Be", 0.6435, 0.2583, 0.7074], ["O", 0.0526, 0.2333, 0.8004], ["O", 0.6036, 0.9165, 0.8513], ["O", 0.6013, 0.5516, 0.842], ["Be", 0.8187, 0.4595, 0.6043], ["O", 0.6251, 0.6098, 0.4918], ["O", 0.7131, 0.5702, 0.7631], ["Be", 0.6983, 0.9785, 0.6159], ["Be", 0.2228, 0.8136, 0.5544], ["O", 0.3345, 0.7904, 0.8992], ["O", 0.1296, 0.1151, 0.9735], ["Be", 0.0423, 0.0922, 0.8006], ["O", 0.0254, 0.5723, 0.9058], ["O", 0.7804, 0.275, 0.5226], ["Be", 0.1106, 0.169, 0.6075], ["Be", 0.0872, 0.8218, 0.6736], ["Be", 0.1632, 0.9875, 0.6256], ["Be", 0.7106, 0.3854, 0.9118], ["Be", 0.0777, 0.3288, 0.6964], ["O", 0.8425, 0.58, 0.8586], ["O", 0.9937, 0.4657, 0.5197], ["Be", 0.0304, 0.8451, 0.9086], ["O", 0.6184, 0.1338, 0.4837], ["O", 0.4794, 0.5662, 0.772], ["Be", 0.8632, 0.2018, 0.7074], ["O", 0.3578, 0.5336, 0.5896], ["O", 0.1057, 0.2656, 0.6463], ["Be", 0.8812, 0.8036, 0.5415], ["Be", 0.9641, 0.3111, 0.7739], ["Be", 0.0738, 0.4081, 0.6309], ["Be", 0.4428, 0.6365, 0.5906], ["O", 0.6034, 0.1617, 0.7429], ["O", 0.0598, 0.5855, 0.8258], ["Be", 0.345, 0.4014, 0.6012], ["Be", 0.3641, 0.0316, 0.6128], ["Be", 0.4291, 0.2303, 0.822], ["Be", 0.8958, 0.5108, 0.9035], ["O", 0.0249, 0.9224, 0.701], ["Be", 0.5231, 0.0692, 0.7665], ["Be", 0.5769, 0.9156, 0.7327], ["Be", 0.7187, 0.6547, 0.8565], ["O", 0.8701, 0.8834, 0.9814], ["Be", 0.7451, 0.0745, 0.9018], ["Be", 0.1341, 0.6684, 0.7865], ["O", 0.4733, 0.0964, 0.5949], ["O", 0.9409, 0.3962, 0.6], ["O", 0.4064, 0.4084, 0.9698], ["O", 0.39, 0.381, 0.4821], ["Be", 0.7524, 0.2119, 0.8489], ["Be", 0.486, 0.5768, 0.8667], ["O", 0.7887, 0.4848, 0.9359], ["O", 0.0011, 0.7888, 0.865], ["O", 0.1876, 0.8645, 0.6437], ["Be", 0.1246, 0.1861, 0.5243], ["O", 0.3408, 0.9734, 0.9595], ["Be", 0.6906, 0.856, 0.883], ["O", 0.9665, 0.2733, 0.7245], ["Be", 0.7125, 0.7755, 0.6824], ["Be", 0.545, 0.0408, 0.8566], ["Be", 0.2447, 0.2406, 0.6492], ["Be", 0.3244, 0.8421, 0.6284], ["O", 0.0386, 0.7005, 0.6869], ["O", 0.6979, 0.6758, 0.6482], ["O", 0.0978, 0.8555, 0.5363], ["Be", 0.0789, 0.5758, 0.7014], ["O", 0.1011, 0.8265, 0.7858], ["O", 0.9791, 0.9981, 0.8276], ["Be", 0.7519, 0.0859, 0.6711], ["Be", 0.1274, 0.1981, 0.7562], ["Be", 0.4125, 0.0657, 0.9313], ["Be", 0.5995, 0.4023, 0.8491], ["O", 0.6736, 0.7274, 0.8975], ["O", 0.8227, 0.0685, 0.7199], ["Be", 0.0821, 0.0973, 0.9249], ["Be", 0.9773, 0.6517, 0.86], ["O", 0.0544, 0.0378, 0.6], ["Be", 0.9164, 0.0262, 0.8707], ["Be", 0.7288, 0.3944, 0.5339], ["O", 0.2449, 0.1096, 0.627], ["O", 0.5741, 0.6407, 0.5775], ["O", 0.8563, 0.1571, 0.8806], ["O", 0.0006, 0.9835, 0.9157], ["O", 0.068, 0.2514, 0.5633], ["Be", 0.5871, 0.2299, 0.9173], ["O", 0.7634, 0.8263, 0.5149], ["O", 0.6179, 0.8681, 0.6103], ["Be", 0.9387, 0.2651, 0.5821], ["Be", 0.9686, 0.2592, 0.8953], ["Be", 0.5476, 0.9195, 0.6536], ["O", 0.9404, 0.6847, 0.5444], ["O", 0.4745, 0.5934, 0.9168], ["Be", 0.7417, 0.1804, 0.5656], ["O", 0.0622, 0.0714, 0.5103], ["Be", 0.6359, 0.5658, 0.5422], ["O", 0.407, 0.4019, 0.7258], ["O", 0.4014, 0.9434, 0.6569], ["O", 0.8267, 0.8144, 0.7051], ["Be", 0.8518, 0.4363, 0.8398], ["Be", 0.114, 0.6426, 0.9324], ["O", 0.0682, 0.4591, 0.6774], ["Be", 0.1802, 0.2575, 0.857], ["O", 0.4056, 0.7283, 0.6258], ["Be", 0.0684, 0.473, 0.8663], ["O", 0.1829, 0.6863, 0.5701], ["Be", 0.814, 0.2093, 0.9491], ["O", 0.7209, 0.4466, 0.6377], ["Be", 0.7719, 0.4496, 0.7588], ["O", 0.701, 0.2764, 0.9424], ["Be", 0.7872, 0.6777, 0.7767], ["Be", 0.5467, 0.0407, 0.5581], ["O", 0.2428, 0.598, 0.9415], ["O", 0.4833, 0.9743, 0.5201], ["O", 0.7616, 0.2298, 0.6741], ["Be", 0.885, 0.9407, 0.6948], ["Be", 0.6439, 0.552, 0.6536], ["O", 0.7816, 0.5099, 0.5559], ["Be", 0.5431, 0.3287, 0.5646], ["O", 0.8616, 0.1628, 0.59], ["Be", 0.9894, 0.5562, 0.7789], ["Be", 0.8698, 0.9603, 0.9382], ["O", 0.894, 0.9374, 0.5589], ["Be", 0.9088, 0.035, 0.6026], ["O", 0.483, 0.1758, 0.947], ["O", 0.1905, 0.2943, 0.7289], ["O", 0.2412, 0.2378, 0.5087], ["Be", 0.5563, 0.1632, 0.6284], ["O", 0.6929, 0.3519, 0.7433], ["Be", 0.4232, 0.6479, 0.6643], ["Be", 0.5821, 0.6926, 0.9337], ["O", 0.3063, 0.448, 0.791], ["Be", 0.7298, 0.0798, 0.7612], ["O", 0.1549, 0.4517, 0.5905], ["O", 0.0938, 0.1913, 0.8896], ["O", 0.1229, 0.0621, 0.7611], ["O", 0.3542, 0.5759, 0.8522], ["Be", 0.2428, 0.8515, 0.7889], ["O", 0.6295, 0.6366, 0.9807], ["O", 0.9143, 0.6682, 0.7625], ["O", 0.9406, 0.2585, 0.9501], ["Be", 0.0224, 0.8683, 0.8238], ["O", 0.7491, 0.1778, 0.8004], ["O", 0.4163, 0.0157, 0.8842], ["Be", 0.3544, 0.5942, 0.7973], ["Be", 0.6813, 0.3149, 0.641], ["Be", 0.2744, 0.3895, 0.7444], ["O", 0.2962, 0.9347, 0.8247], ["O", 0.3155, 0.9159, 0.5805], ["O", 0.5965, 0.841, 0.6938], ["Be", 0.3814, 0.9012, 0.5357], ["O", 0.659, 0.9586, 0.7705], ["Be", 0.0363, 0.9699, 0.5494], ["O", 0.0685, 0.7656, 0.9482], ["O", 0.3345, 0.341, 0.6472], ["Be", 0.3482, 0.3152, 0.5242], ["Be", 0.2265, 0.5678, 0.5836], ["Be", 0.389, 0.8536, 0.9398], ["O", 0.2588, 0.8711, 0.7319], ["Be", 0.079, 0.7136, 0.5366], ["O", 0.1241, 0.653, 0.4872], ["Be", 0.604, 0.5816, 0.7909], ["Be", 0.9058, 0.5568, 0.5403], ["O", 0.9503, 0.3912, 0.8743], ["O", 0.5944, 0.4237, 0.5314], ["O", 0.2771, 0.7032, 0.7848], ["Be", 0.3642, 0.9399, 0.7072], ["O", 0.514, 0.5403, 0.6726], ["O", 0.7964, 0.9437, 0.893], ["Be", 0.1128, 0.935, 0.7406], ["Be", 0.629, 0.7336, 0.6097], ["Be", 0.4459, 0.4225, 0.7765], ["Be", 0.4456, 0.5449, 0.7194], ["O", 0.3529, 0.6465, 0.7066], ["O", 0.6881, 0.0412, 0.5628], ["O", 0.5176, 0.336, 0.8101], ["O", 0.895, 0.4304, 0.7868], ["O", 0.7843, 0.0731, 0.9552], ["Be", 0.4443, 0.3631, 0.6768], ["Be", 0.3471, 0.0641, 0.8347], ["Be", 0.7659, 0.9478, 0.5397], ["O", 0.4096, 0.3199, 0.5672], ["O", 0.4784, 0.1025, 0.8139], ["O", 0.7342, 0.3588, 0.8563], ["Be", 0.9326, 0.7342, 0.7178], ["Be", 0.4778, 0.4577, 0.9302], ["O", 0.4579, 0.9776, 0.7393], ["Be", 0.6527, 0.2567, 0.7768], ["O", 0.1084, 0.5676, 0.7505], ["O", 0.5041, 0.8016, 0.9555], ["O", 0.5534, 0.3787, 0.8999], ["Be", 0.6621, 0.8726, 0.8094], ["O", 0.3181, 0.8029, 0.5124], ["Be", 0.3385, 0.6504, 0.9054], ["O", 0.5547, 0.2827, 0.6669], ["O", 0.6395, 0.2567, 0.5928], ["O", 0.8298, 0.9899, 0.6424], ["Be", 0.3516, 0.8942, 0.8673]]}, "structure_after_r2scan": {"lattice_angstrom": [[11.336, 0.0, 0.0], [0.0, 11.336, 0.0], [0.0, 0.0, 30.576]], "sites_fractional": [["Ga", 0.0343, 0.004, 0.457], ["Ga", 0.2715, 0.2818, 0.4521], ["Ga", 0.0188, 0.5325, 0.4648], ["Ga", 0.2437, 0.728, 0.4644], ["Ga", 0.5309, 0.0139, 0.4674], ["Ga", 0.7499, 0.2137, 0.4681], ["Ga", 0.5139, 0.476, 0.4687], ["Ga", 0.6965, 0.7329, 0.4666], ["As", 0.1179, 0.3874, 0.4156], ["As", 0.3847, 0.124, 0.4192], ["As", 0.1395, 0.8661, 0.4146], ["As", 0.3821, 0.6124, 0.4204], ["As", 0.6375, 0.3581, 0.42], ["As", 0.8849, 0.1176, 0.4176], ["As", 0.6112, 0.8715, 0.4155], ["As", 0.8629, 0.6316, 0.4221], ["Ga", 0.0001, 0.2514, 0.3705], ["Ga", 0.256, 0.0033, 0.3706], ["Ga", 0.9937, 0.748, 0.3724], ["Ga", 0.2534, 0.5045, 0.3707], ["Ga", 0.5036, 0.2502, 0.3712], ["Ga", 0.7488, 0.9954, 0.3717], ["Ga", 0.4902, 0.7432, 0.3709], ["Ga", 0.7518, 0.4985, 0.3735], ["As", 0.125, 0.125, 0.3244], ["As", 0.375, 0.375, 0.3244], ["As", 0.125, 0.625, 0.3244], ["As", 0.375, 0.875, 0.3244], ["As", 0.625, 0.125, 0.3244], ["As", 0.875, 0.375, 0.3244], ["As", 0.625, 0.625, 0.3244], ["As", 0.875, 0.875, 0.3244], ["Ga", 0.0, 0.0, 0.2781], ["Ga", 0.25, 0.25, 0.2781], ["Ga", 0.0, 0.5, 0.2781], ["Ga", 0.25, 0.75, 0.2781], ["Ga", 0.5, 0.0, 0.2781], ["Ga", 0.75, 0.25, 0.2781], ["Ga", 0.5, 0.5, 0.2781], ["Ga", 0.75, 0.75, 0.2781], ["As", 0.125, 0.375, 0.2317], ["As", 0.375, 0.125, 0.2317], ["As", 0.125, 0.875, 0.2317], ["As", 0.375, 0.625, 0.2317], ["As", 0.625, 0.375, 0.2317], ["As", 0.875, 0.125, 0.2317], ["As", 0.625, 0.875, 0.2317], ["As", 0.875, 0.625, 0.2317], ["Ga", 0.0, 0.25, 0.1854], ["Ga", 0.25, 0.0, 0.1854], ["Ga", 0.0, 0.75, 0.1854], ["Ga", 0.25, 0.5, 0.1854], ["Ga", 0.5, 0.25, 0.1854], ["Ga", 0.75, 0.0, 0.1854], ["Ga", 0.5, 0.75, 0.1854], ["Ga", 0.75, 0.5, 0.1854], ["As", 0.125, 0.125, 0.139], ["As", 0.375, 0.375, 0.139], ["As", 0.125, 0.625, 0.139], ["As", 0.375, 0.875, 0.139], ["As", 0.625, 0.125, 0.139], ["As", 0.875, 0.375, 0.139], ["As", 0.625, 0.625, 0.139], ["As", 0.875, 0.875, 0.139], ["Ga", 0.0031, 0.998, 0.0951], ["Ga", 0.2434, 0.2585, 0.0923], ["Ga", 0.0007, 0.4989, 0.0891], ["Ga", 0.2501, 0.7483, 0.0931], ["Ga", 0.4939, 0.0065, 0.094], ["Ga", 0.7461, 0.2546, 0.0917], ["Ga", 0.5037, 0.494, 0.0908], ["Ga", 0.7543, 0.7458, 0.0927], ["As", 0.1296, 0.3789, 0.0372], ["As", 0.3636, 0.1301, 0.048], ["As", 0.1222, 0.8724, 0.0476], ["As", 0.3738, 0.6233, 0.0466], ["As", 0.6222, 0.3685, 0.0394], ["As", 0.8856, 0.1307, 0.051], ["As", 0.6251, 0.8811, 0.0514], ["As", 0.8722, 0.6195, 0.0411], ["Ga", 0.0201, 0.2228, 0.9969], ["Ga", 0.2293, 0.0128, 0.0034], ["Ga", 0.9792, 0.7733, 0.0009], ["Ga", 0.2754, 0.498, 0.9915], ["Ga", 0.4639, 0.259, 0.9963], ["Ga", 0.7714, 0.988, 0.0115], ["Ga", 0.5256, 0.7343, 0.0095], ["Ga", 0.7311, 0.5136, 0.9912], ["Be", 0.0167, 0.4084, 0.5584], ["O", 0.596, 0.0303, 0.6568], ["O", 0.7032, 0.7319, 0.8122], ["O", 0.6152, 0.1193, 0.8807], ["Be", 0.2549, 0.4466, 0.84], ["Be", 0.2633, 0.7163, 0.7348], ["O", 0.1673, 0.3808, 0.8666], ["O", 0.2862, 0.1842, 0.8411], ["Be", 0.6141, 0.2413, 0.7073], ["O", 0.0126, 0.2113, 0.7963], ["O", 0.5867, 0.8989, 0.851], ["O", 0.5812, 0.5342, 0.84], ["Be", 0.7858, 0.4607, 0.6042], ["O", 0.61, 0.6088, 0.4898], ["O", 0.688, 0.5549, 0.7613], ["Be", 0.6706, 0.9585, 0.6161], ["Be", 0.2058, 0.8119, 0.5524], ["O", 0.3182, 0.7741, 0.9002], ["O", 0.1178, 0.103, 0.9725], ["Be", 0.0139, 0.0731, 0.7984], ["O", 0.0077, 0.5542, 0.9055], ["O", 0.7901, 0.2934, 0.5198], ["Be", 0.006, 0.1798, 0.6014], ["Be", 0.0625, 0.8094, 0.6717], ["Be", 0.1311, 0.9884, 0.6274], ["Be", 0.693, 0.3699, 0.9114], ["Be", 0.0424, 0.3166, 0.6943], ["O", 0.8248, 0.5622, 0.8575], ["O", 0.9631, 0.4799, 0.5179], ["Be", 0.0126, 0.828, 0.9082], ["O", 0.6759, 0.0759, 0.4878], ["O", 0.4537, 0.5441, 0.7703], ["Be", 0.8317, 0.188, 0.7046], ["O", 0.3233, 0.5198, 0.5883], ["O", 0.0637, 0.2538, 0.6405], ["Be", 0.8482, 0.8179, 0.5369], ["Be", 0.9301, 0.2931, 0.7707], ["Be", 0.0354, 0.4006, 0.6285], ["Be", 0.4095, 0.6229, 0.5901], ["O", 0.5767, 0.1442, 0.7428], ["O", 0.0403, 0.5664, 0.825], ["Be", 0.329, 0.3887, 0.6015], ["Be", 0.3361, 0.0166, 0.617], ["Be", 0.4119, 0.2117, 0.823], ["Be", 0.8778, 0.4931, 0.9026], ["O", 0.0013, 0.9092, 0.7006], ["Be", 0.5008, 0.0482, 0.7669], ["Be", 0.5526, 0.8935, 0.7329], ["Be", 0.7036, 0.6397, 0.8553], ["O", 0.8604, 0.8731, 0.9821], ["Be", 0.7291, 0.0608, 0.902], ["Be", 0.1122, 0.649, 0.7867], ["O", 0.4461, 0.087, 0.6008], ["O", 0.9004, 0.3928, 0.5949], ["O", 0.3951, 0.397, 0.9703], ["O", 0.3798, 0.3813, 0.4815], ["Be", 0.7359, 0.1959, 0.8474], ["Be", 0.4688, 0.5612, 0.8661], ["O", 0.7714, 0.4692, 0.9347], ["O", 0.9803, 0.7705, 0.8649], ["O", 0.1559, 0.8573, 0.6403], ["Be", 0.1062, 0.1952, 0.523], ["O", 0.3282, 0.9581, 0.9603], ["Be", 0.6743, 0.8403, 0.8831], ["O", 0.9294, 0.2641, 0.7207], ["Be", 0.689, 0.758, 0.6814], ["Be", 0.5279, 0.0225, 0.8572], ["Be", 0.2013, 0.2192, 0.642], ["Be", 0.2938, 0.8288, 0.6275], ["O", 0.0161, 0.6873, 0.6857], ["O", 0.6762, 0.6639, 0.645], ["O", 0.0829, 0.8602, 0.5329], ["Be", 0.054, 0.5616, 0.7001], ["O", 0.0782, 0.8068, 0.7861], ["O", 0.9533, 0.9778, 0.8258], ["Be", 0.7244, 0.0657, 0.6712], ["Be", 0.0996, 0.1819, 0.7559], ["Be", 0.3973, 0.0501, 0.9318], ["Be", 0.5808, 0.3859, 0.8484], ["O", 0.6585, 0.7106, 0.8964], ["O", 0.7973, 0.0522, 0.718], ["Be", 0.0669, 0.0802, 0.9247], ["Be", 0.9591, 0.6333, 0.8597], ["O", 0.0265, 0.0366, 0.5976], ["Be", 0.8972, 0.0092, 0.8698], ["Be", 0.7178, 0.4029, 0.5311], ["O", 0.2251, 0.0872, 0.6345], ["O", 0.5402, 0.6307, 0.5754], ["O", 0.8393, 0.1406, 0.8786], ["O", 0.9849, 0.9674, 0.9147], ["O", 0.0228, 0.2604, 0.5539], ["Be", 0.5698, 0.2131, 0.917], ["O", 0.7298, 0.8355, 0.5121], ["O", 0.5847, 0.8533, 0.6101], ["Be", 0.8825, 0.2743, 0.5606], ["Be", 0.9503, 0.242, 0.894], ["Be", 0.5183, 0.8942, 0.6548], ["O", 0.9138, 0.7008, 0.5394], ["O", 0.4591, 0.5793, 0.9163], ["Be", 0.7158, 0.1608, 0.58], ["O", 0.0577, 0.0744, 0.5085], ["Be", 0.6143, 0.5659, 0.5407], ["O", 0.3738, 0.3823, 0.7239], ["O", 0.376, 0.9212, 0.6585], ["O", 0.8038, 0.7994, 0.7033], ["Be", 0.8326, 0.4193, 0.8385], ["Be", 0.0968, 0.6245, 0.9328], ["O", 0.0333, 0.4466, 0.6758], ["Be", 0.1731, 0.2422, 0.8632], ["O", 0.3726, 0.713, 0.6258], ["Be", 0.0503, 0.4542, 0.8665], ["O", 0.1596, 0.6842, 0.5668], ["Be", 0.7974, 0.1975, 0.9513], ["O", 0.6907, 0.4367, 0.6388], ["Be", 0.7466, 0.4338, 0.7568], ["O", 0.6835, 0.2612, 0.942], ["Be", 0.7655, 0.6596, 0.7758], ["Be", 0.5214, 0.0314, 0.5652], ["O", 0.2269, 0.582, 0.9415], ["O", 0.4683, 0.9811, 0.522], ["O", 0.7281, 0.2118, 0.6719], ["Be", 0.8629, 0.9256, 0.6958], ["Be", 0.6183, 0.5433, 0.6548], ["O", 0.7542, 0.522, 0.5559], ["Be", 0.5332, 0.3282, 0.5633], ["O", 0.8499, 0.1627, 0.5896], ["Be", 0.9672, 0.5381, 0.7775], ["Be", 0.8549, 0.9467, 0.9385], ["O", 0.8708, 0.9521, 0.5496], ["Be", 0.8815, 0.0211, 0.5978], ["O", 0.4653, 0.1625, 0.9464], ["O", 0.1536, 0.2825, 0.728], ["O", 0.2248, 0.2485, 0.5099], ["Be", 0.5147, 0.1337, 0.6405], ["O", 0.6654, 0.3355, 0.7422], ["Be", 0.3966, 0.6393, 0.6655], ["Be", 0.5685, 0.6779, 0.933], ["O", 0.2804, 0.4285, 0.7911], ["Be", 0.7055, 0.0632, 0.7604], ["O", 0.1104, 0.4557, 0.5898], ["O", 0.0769, 0.1743, 0.8893], ["O", 0.1026, 0.0454, 0.7607], ["O", 0.3375, 0.5576, 0.8515], ["Be", 0.2185, 0.8338, 0.7901], ["O", 0.6183, 0.6248, 0.9798], ["O", 0.8914, 0.6488, 0.7604], ["O", 0.9243, 0.2454, 0.9492], ["Be", 0.9983, 0.8488, 0.8234], ["O", 0.7253, 0.1614, 0.7989], ["O", 0.3988, 0.9977, 0.8847], ["Be", 0.3327, 0.5761, 0.7973], ["Be", 0.6538, 0.3043, 0.6398], ["Be", 0.2393, 0.3763, 0.7444], ["O", 0.2742, 0.9173, 0.8258], ["O", 0.2998, 0.9057, 0.5802], ["O", 0.5698, 0.8155, 0.6944], ["Be", 0.3685, 0.8976, 0.536], ["O", 0.6367, 0.9405, 0.7696], ["Be", 0.0198, 0.9745, 0.5464], ["O", 0.0527, 0.749, 0.9473], ["O", 0.2973, 0.3196, 0.6441], ["Be", 0.3349, 0.3216, 0.5245], ["Be", 0.1925, 0.5623, 0.5828], ["Be", 0.3751, 0.8387, 0.9403], ["O", 0.2327, 0.8527, 0.7319], ["Be", 0.0561, 0.7207, 0.5338], ["O", 0.1074, 0.6568, 0.484], ["Be", 0.5782, 0.5587, 0.7889], ["Be", 0.8779, 0.572, 0.539], ["O", 0.9322, 0.3736, 0.8728], ["O", 0.5822, 0.4179, 0.5278], ["O", 0.255, 0.6856, 0.7855], ["Be", 0.3382, 0.9209, 0.7081], ["O", 0.4913, 0.5387, 0.6737], ["O", 0.7786, 0.9286, 0.8939], ["Be", 0.0924, 0.9196, 0.7395], ["Be", 0.6002, 0.7196, 0.6078], ["Be", 0.4178, 0.4018, 0.7751], ["Be", 0.4171, 0.5265, 0.7175], ["O", 0.3206, 0.6273, 0.7063], ["O", 0.6623, 0.0352, 0.5693], ["O", 0.4964, 0.3175, 0.8088], ["O", 0.8689, 0.4148, 0.7852], ["O", 0.7711, 0.0609, 0.9553], ["Be", 0.3988, 0.3247, 0.6774], ["Be", 0.3286, 0.046, 0.8362], ["Be", 0.7334, 0.9756, 0.5269], ["O", 0.4009, 0.3168, 0.5668], ["O", 0.4584, 0.0834, 0.8142], ["O", 0.7154, 0.3419, 0.8552], ["Be", 0.9092, 0.7179, 0.7166], ["Be", 0.4639, 0.4442, 0.9301], ["O", 0.4342, 0.9571, 0.7398], ["Be", 0.626, 0.2405, 0.7766], ["O", 0.0871, 0.5505, 0.7492], ["O", 0.4927, 0.789, 0.9543], ["O", 0.5359, 0.3645, 0.899], ["Be", 0.6454, 0.8556, 0.809], ["O", 0.3069, 0.8009, 0.5111], ["Be", 0.3226, 0.6353, 0.907], ["O", 0.5188, 0.2587, 0.6672], ["O", 0.6295, 0.2605, 0.5902], ["O", 0.8021, 0.9776, 0.6384], ["Be", 0.3308, 0.8773, 0.8684]]}, "definitions": "The barrier for holes is the channel's valence edge less the insulator's, and that for electrons is the insulator's conduction edge less the channel's. By our own rule, the glass's valence edge passes over one filled level for every 20 anions, which in oxides usually puts it 0.2 to 0.7 eV under the highest, and with nitrogen can put it further. Its conduction edge passes over up to as many empty levels that are spread over fewer than ten atoms.", "run_times": ["r²SCAN and HSE06 on the channel's crystal in our DFT code (8 atoms): 46 s on 16 vCPUs (Intel Xeon).", "melt, quench and vibrations of the glass with PET-MAD, 6 runs (152 atoms): 3,662 to 5,825 s each on 4 vCPUs (AMD EPYC).", "r²SCAN relaxation of the glass in our DFT code, 6 runs (152 atoms): 61 to 230 s each on 16 vCPUs (AMD EPYC, Intel Xeon).", "levels of the glass in our DFT code, once with HSE06 and twice with dielectric-dependent PBE0, 6 runs (152 atoms): 126 to 235 s each on 16 vCPUs (AMD EPYC, Intel Xeon).", "melt and quench of the insulator on the channel with PET-MAD, 10 runs (292 atoms): 819 to 1,853 s each on 16 vCPUs (AMD EPYC, Intel Xeon).", "r²SCAN relaxation of the stack in our DFT code, 10 runs (292 atoms): 144 to 380 s each on 16 vCPUs (AMD EPYC)."]}